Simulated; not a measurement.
{"formula": "C24H30N8O6S2", "space_group": "P-1", "property": "orbital make-up of the electronic states", "method": {"name": "r²SCAN+rVV10, with Löwdin's projections of the states", "program": "our DFT code", "known_error": "In our tests on 61 crystals, our DFT code and VASP agreed within 0.05 eV on a centre and 1 point on a share nine times in ten, but another choice of orbitals often changes a share by 10 to 60% of itself, and typically moves a centre by 0.1 eV, or by 0.3 for an early metal's d and 0.7 for a metal's p."}, "notes": ["Our DFT code projects the states on free atoms' orbitals, made orthogonal by Löwdin's method, and our own script averages over energy, so counts and shares are approximate.", "A shell's centre is the mean energy of the middle 80% of its filled states, over all its element's atoms, and its marks are the means around their 10% and 90% points. Its count includes its share of the bonds, so a formally empty shell has one too.", "Energies are from the valence-band top, and states are counted down to −12 eV. A shell may have gaps between its marks, so its centre is a mean and needn't be a level. Weight in a distant band can pull a mark far out, and the centre too.", "The shares of the highest filled and the lowest empty state are means over any states that are degenerate with them. Those within 0.3 eV can differ, since a flatter band nearby can outweigh that state.", "The rest of the states lies in shells that aren't named, such as most elements' outer s, or in no orbital, as between the atoms."], "caution": "Some of these results are doubtful; see the notes after them.", "values": {"filled_shells": {"C 2p": {"electrons_per_atom": 2.8, "centre_eV": -5.02, "lower_mark_eV": -9.7, "upper_mark_eV": -1.3}, "H 1s": {"electrons_per_atom": 0.6, "centre_eV": -6.8, "lower_mark_eV": -10.5, "upper_mark_eV": -3.4}, "O 2p": {"electrons_per_atom": 4.9, "centre_eV": -3.95, "lower_mark_eV": -7.7, "upper_mark_eV": -1.8}, "N 2p": {"electrons_per_atom": 3.9, "centre_eV": -5.63, "lower_mark_eV": -10.2, "upper_mark_eV": -1.3}, "S 3p": {"electrons_per_atom": 1.4, "centre_eV": -7.33, "lower_mark_eV": -10.1, "upper_mark_eV": -5.1}}, "shares_within_0.3_eV_of_the_valence_band_top_percent": {"C 2p": 94, "N 2p": 4, "the rest": 1}, "shares_within_0.3_eV_of_the_conduction_band_bottom_percent": {"C 2p": 49, "N 2p": 45, "O 2p": 3, "S 3p": 1, "the rest": 3}, "shares_of_the_highest_filled_state_percent": {"C 2p": 98, "N 2p": 1, "the rest": 1}, "shares_of_the_lowest_empty_state_percent": {"C 2p": 50, "N 2p": 44, "O 2p": 3, "S 3p": 1, "the rest": 3}}, "structure": {"cell": {"a": 6.119, "b": 7.272, "c": 15.337, "alpha": 93.8, "beta": 96.7, "gamma": 98.05}, "sites": [["C", "2i", 0.0295, 0.1276, 0.2495], ["C", "2i", 0.0602, 0.0712, 0.1646], ["C", "2i", 0.1049, 0.9163, 0.9052], ["C", "2i", 0.1662, 0.8042, 0.7353], ["C", "2i", 0.1604, 0.5913, 0.1899], ["C", "2i", 0.2834, 0.4419, 0.016], ["C", "2i", 0.3, 0.8472, 0.8895], ["C", "2i", 0.3308, 0.7901, 0.8042], ["C", "2i", 0.3571, 0.3781, 0.9392], ["C", "2i", 0.3562, 0.6393, 0.1606], ["C", "2i", 0.425, 0.566, 0.0788], ["C", "2i", 0.4466, 0.7448, 0.4096], ["H", "2i", 0.0305, 0.488, 0.1539], ["H", "2i", 0.1553, 0.1184, 0.3042], ["H", "2i", 0.1135, 0.3954, 0.0269], ["H", "2i", 0.1236, 0.6551, 0.2513], ["H", "2i", 0.1931, 0.8653, 0.4502], ["H", "2i", 0.2083, 0.0147, 0.151], ["H", "2i", 0.1875, 0.5379, 0.4122], ["H", "2i", 0.2438, 0.2834, 0.8912], ["H", "2i", 0.253, 0.3249, 0.6092], ["H", "2i", 0.258, 0.0862, 0.5918], ["H", "2i", 0.3985, 1.0145, 0.4105], ["H", "2i", 0.4256, 0.8393, 0.9446], ["H", "2i", 0.4454, 0.4645, 0.4095], ["H", "2i", 0.4806, 0.7352, 0.7911], ["H", "2i", 0.4803, 0.743, 0.2004], ["O", "2i", 0.0741, 0.8389, 0.5686], ["O", "2i", 0.112, 0.5288, 0.6142], ["O", "2i", 0.4406, 0.7614, 0.6212], ["N", "2i", 0.0902, 0.9723, 0.9937], ["N", "2i", 0.3227, 0.8824, 0.4146], ["N", "2i", 0.356, 0.5709, 0.4169], ["N", "2i", 0.3422, 0.2174, 0.6051], ["S", "2i", 0.2007, 0.7282, 0.6265]], "relaxed_in": "r²SCAN+rVV10", "starting_structure": "a measured one from the Crystallography Open Database"}, "ground_state": {"method": "r²SCAN+rVV10", "program": "our DFT code", "energy_above_hull_meV_per_atom": 192, "magnetic_order": "none"}, "notes_on_the_results": {"notes": ["What a shell has below the lowest energy that is counted, as in the 2s bands of N, O and F, is left out, so its count can be short. That limit may run through a band here, so the marks and centres of H 1s, N 2p and S 3p may depend on it.", "The remaining notes are on the crystal's structure and ground state.", "In our tests on crystals of molecules, so narrow a gap in r²SCAN+rVV10 was typically 25 to 40% narrower than HSE06's, which may itself be too narrow."]}, "run_times": {"this_property": ["Our DFT code, r²SCAN+rVV10 single point with density of states (70 atoms, 48 k-points, 288-point k-mesh for the density of states): 3.0 min on 16 vCPUs (AMD EPYC)."]}}